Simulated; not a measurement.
{"formula": "SrGaBi2", "space_group": "P4/nmm", "property": "relaxed structure and formation energy", "method": {"name": "r²SCAN+rVV10", "program": "our DFT code"}, "notes": ["The values with spin–orbit coupling rest on a further run, with no atom moved. All the others leave it out. In our tests on six compounds, our DFT code and VASP differed by 0.01 eV per atom on average in the coupling's effect on the formation energy.", "The hull is built from a list of measured and predicted phases of these elements, in the same method. Most of those were relaxed by a learned potential and then loosely by DFT, which in a few left the potential's cell as it was.", "Without spin–orbit coupling, which lowers free atoms of Tl, Pb, Bi and Po, the cohesive energy is too high.", "A label such as Bi1 counts that element's sites, in the structure's order.", "Our list of phases has no other structure of this formula, so none was compared."], "structure": {"origin_choice": 2, "cell": {"a": 4.803, "c": 10.501}, "sites": [["Sr", "2c", 0.25, 0.25, 0.2576], ["Ga", "2a", 0.75, 0.25, 0], ["Bi", "2b", 0.75, 0.25, 0.5], ["Bi", "2c", 0.25, 0.25, 0.8453]], "relaxed_in": "r²SCAN+rVV10", "before_relaxation": {"source": "a calculated one from the Alexandria database", "space_group": "P4/nmm", "origin_choice": 2, "cell": {"a": 4.88, "c": 10.44}, "sites": [["Sr", "2c", 0.25, 0.25, 0.2523], ["Ga", "2a", 0.75, 0.25, 0], ["Bi", "2b", 0.75, 0.25, 0.5], ["Bi", "2c", 0.25, 0.25, 0.8345]]}}, "values": {"formation_energy_eV_per_atom": -0.473, "energy_above_hull_meV_per_atom": 90, "cohesive_energy_eV_per_atom": 2.99, "band_gap_eV": 0.0, "states_at_fermi_level_per_eV_per_atom": null, "unenhanced_sommerfeld_coefficient_mJ_per_K2_per_mol_of_atoms": null, "density_g_per_cm3": 7.89, "volume_Å3_per_atom": 30.28, "magnetic_order": "none", "formation_energy_with_spin_orbit_eV_per_atom": -0.457, "band_gap_with_spin_orbit_eV": 0.0, "states_at_fermi_level_with_spin_orbit_per_eV_per_atom": null, "dimensions_of_bonding": 3, "is_polar": false, "nearest_neighbours_Å": {"Ga–Bi": 2.9, "Bi–Bi": 3.4, "Sr–Bi": 3.5}, "neighbours": {"Sr": "8 Bi (4 at 3.50 and 4 at 3.56 Å) and 4 Ga at 3.62 Å [distorted cuboctahedron]", "Ga": "4 Bi at 2.90 Å, 4 Ga at 3.40 Å and 4 Sr at 3.62 Å", "Bi1": "4 Bi at 3.40 Å and 4 Sr at 3.50 Å", "Bi2": "4 Ga at 2.90 Å and 4 Sr at 3.56 Å"}, "lowest_mixture_of_other_formulas": [{"formula": "SrBi2", "space_group": "P2_1/m", "share_of_atoms": 0.562, "formation_energy_eV_per_atom": -0.726, "structure_is_by_analogy": true}, {"formula": "SrGa4", "space_group": "I4/mmm", "share_of_atoms": 0.312, "formation_energy_eV_per_atom": -0.492, "structure_is_from": "the Materials Project"}, {"formula": "Bi", "share_of_atoms": 0.125}], "energy_above_that_mixture_meV_per_atom": 90}, "notes_on_the_results": {"notes": ["DFT reaches this structure both by itself and after a learned potential has taken the relaxation's first steps. No distortion of lower symmetry was looked for, except any that an order of spins or orbitals brings, so the crystal may be unstable against one.", "The formation energy is relative to fcc Sr (ferromagnetic in r²SCAN+rVV10, unlike the real metal; the moments lower that metal by about 8 meV per Sr atom), α-Ga and rhombohedral Bi.", "No lower state came from starting with parallel or opposed spins.", "No value is given for the states at the Fermi level or the Sommerfeld coefficient, since the k-mesh may be too coarse for them."], "on_the_method": {"known_error": "On compounds with a large volume per atom in our tests, it missed measured formation enthalpies by 0.06 eV per atom and volumes by 1.7% on average. Its competing phases and elements may have used any of our builds. Put on one zero, their energies agreed within 0.13 meV per atom in nine of ten, but about one magnetic run in fifty ended in another state."}}, "run_times": {"relaxation_and_ground_state": ["The learned potential PET-MAD, first guess at the structure, which DFT may not use (8 atoms): 11 s on 4 vCPUs (AMD EPYC).", "Our DFT code, r²SCAN+rVV10 single point, 7 runs (8 atoms): from 5 s (128 k-points, light settings) to 21 s (128 k-points, spin-polarised, light settings) on 4 vCPUs, summing to 87 s.", "Our DFT code, r²SCAN+rVV10 single point, 3 runs (16 atoms, 64 k-points, spin-polarised, light settings): 13 to 17 s each on 16 vCPUs (Intel Xeon), summing to 44 s.", "Our DFT code, r²SCAN+rVV10 relaxation (8 atoms, 144 k-points, 5 steps): 8 s on 16 vCPUs (Intel Xeon).", "Our DFT code, r²SCAN+rVV10 relaxation (8 atoms, 64 k-points, 5 steps): 41 s on 4 vCPUs (Intel Xeon).", "Our DFT code, r²SCAN+rVV10 single point with band energies (8 atoms, 192 k-points, bands at 121 k-points): 10 s on 16 vCPUs (Intel Xeon).", "Our DFT code, r²SCAN+rVV10 single point with density of states (8 atoms, 72 k-points, 576-point k-mesh for the density of states): 9 s on 4 vCPUs (AMD EPYC).", "Our DFT code, r²SCAN+rVV10+SOC single point with density of states (8 atoms, 72 k-points, 576-point k-mesh for the density of states): 40 s on 16 vCPUs (Intel Xeon).", "Together these used 37 vCPU-minutes."]}}